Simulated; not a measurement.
{"formula": "Li4CrWPo2O12", "space_group": "P1", "property": "electric field gradients and quadrupole couplings", "method": {"name": "r²SCAN", "program": "dft", "known_error": "In our tests on 74 crystals, 83 quadrupole couplings of various elements lay typically 10% from the measured ones, and within 25% four times in five, though small ones can be far off."}, "notes": ["The gradients are for atoms at rest. Vzz is the tensor's principal value of largest size. A coupling is the size of eQVzz/h, for the isotope's tabulated quadrupole moment Q (Stone, IAEA, INDC(NDS)-0833, 2021). A site's number counts its element's sites in the structure's order.", "Spin–orbit coupling is left out, which can move the gradients at and beside W and Po. In our tests it moved some heavy elements' by next to nothing, and Bi's in Bi₂Se₃ by over half.", "The remaining notes are on the crystal's structure and ground state.", "Nearly all the compounds of Po from which the hull is built are copies of like elements' compounds, so a missing competing phase is likelier than usual."], "caution": "Some of these results are doubtful; see the notes after them.", "structure": {"cell": {"a": 5.12, "b": 5.836, "c": 7.921, "alpha": 101.45, "beta": 90.87, "gamma": 90.59}, "sites": [["Li", "1a", 0, 0, 0], ["Li", "1a", 0.0052, 0.0052, 0.4892], ["Li", "1a", 0.4739, 0.574, 0.9897], ["Li", "1a", 0.4905, 0.7364, 0.4174], ["Cr", "1a", -0.014, 0.6161, 0.184], ["W", "1a", 0.4827, 0.1031, 0.7301], ["Po", "1a", -0.0178, 0.5715, 0.7022], ["Po", "1a", 0.5073, 0.1216, 0.2352], ["O", "1a", 0.1222, 0.6688, 0.944], ["O", "1a", 0.1835, 0.2696, 0.6284], ["O", "1a", 0.1517, 0.982, 0.2502], ["O", "1a", 0.301, 0.8296, 0.6212], ["O", "1a", 0.2884, 0.5422, 0.2254], ["O", "1a", 0.3405, 0.1387, 0.9389], ["O", "1a", 0.6311, 0.0748, 0.4726], ["O", "1a", 0.6347, 0.4173, 0.7745], ["O", "1a", 0.6968, 0.8303, 0.1116], ["O", "1a", 0.8469, 0.3753, 0.0867], ["O", "1a", 0.7832, 0.9653, 0.7725], ["O", "1a", 0.8548, 0.6552, 0.3767]], "relaxed_in": "r²SCAN", "starting_structure": "a guess, made by putting other elements into another crystal's structure, with its cell estimated from like compounds, by learned potentials and a fit to DFT's volumes"}, "values": {"sites": {"Li1": {"Vzz_1e21_V_per_m2": 0.083, "asymmetry": 0.62, "Vzz_axis": "at 35° to its shortest bond (to O)", "isotope": "7Li", "quadrupole_coupling_size_MHz": 0.08, "highest_NQR_line_MHz": 0.042}, "Li2": {"Vzz_1e21_V_per_m2": 0.102, "asymmetry": 0.74, "Vzz_axis": "at 75° to its shortest bond (to O)", "isotope": "7Li", "quadrupole_coupling_size_MHz": 0.099, "highest_NQR_line_MHz": 0.054}, "Li3": {"Vzz_1e21_V_per_m2": 0.137, "asymmetry": 0.12, "Vzz_axis": "at 69° to its shortest bond (to O)", "isotope": "7Li", "quadrupole_coupling_size_MHz": 0.133, "highest_NQR_line_MHz": 0.067}, "Li4": {"Vzz_1e21_V_per_m2": 0.26, "asymmetry": 0.39, "Vzz_axis": "at 80° to its shortest bond (to O)", "isotope": "7Li", "quadrupole_coupling_size_MHz": 0.25, "highest_NQR_line_MHz": 0.128}, "Cr": {"Vzz_1e21_V_per_m2": 3.45, "asymmetry": 0.36, "isotope": "53Cr", "quadrupole_coupling_size_MHz": 12.5, "highest_NQR_line_MHz": 6.38}, "W": {"Vzz_1e21_V_per_m2": 16.0, "asymmetry": 0.24}, "Po1": {"Vzz_1e21_V_per_m2": -56.9, "asymmetry": 0.44}, "Po2": {"Vzz_1e21_V_per_m2": -62.8, "asymmetry": 0.28}, "O1": {"Vzz_1e21_V_per_m2": 11.9, "asymmetry": 0.34, "isotope": "17O", "quadrupole_coupling_size_MHz": 7.39, "highest_NQR_line_MHz": 2.17}, "O2": {"Vzz_1e21_V_per_m2": 8.77, "asymmetry": 0.29, "isotope": "17O", "quadrupole_coupling_size_MHz": 5.43, "highest_NQR_line_MHz": 1.6}, "O3": {"Vzz_1e21_V_per_m2": 11.2, "asymmetry": 0.33, "isotope": "17O", "quadrupole_coupling_size_MHz": 6.92, "highest_NQR_line_MHz": 2.03}, "O4": {"Vzz_1e21_V_per_m2": 4.62, "asymmetry": 0.18, "isotope": "17O", "quadrupole_coupling_size_MHz": 2.86, "highest_NQR_line_MHz": 0.853}, "O5": {"Vzz_1e21_V_per_m2": 4.81, "asymmetry": 0.42, "isotope": "17O", "quadrupole_coupling_size_MHz": 2.97, "highest_NQR_line_MHz": 0.864}, "O6": {"Vzz_1e21_V_per_m2": 1.86, "asymmetry": 0.97, "isotope": "17O", "quadrupole_coupling_size_MHz": 1.15, "highest_NQR_line_MHz": 0.306}, "O7": {"Vzz_1e21_V_per_m2": 8.55, "asymmetry": 0.07, "isotope": "17O", "quadrupole_coupling_size_MHz": 5.29, "highest_NQR_line_MHz": 1.59}, "O8": {"Vzz_1e21_V_per_m2": 7.16, "asymmetry": 0.57, "isotope": "17O", "quadrupole_coupling_size_MHz": 4.43, "highest_NQR_line_MHz": 1.26}, "O9": {"Vzz_1e21_V_per_m2": 12.0, "asymmetry": 0.32, "isotope": "17O", "quadrupole_coupling_size_MHz": 7.4, "highest_NQR_line_MHz": 2.18}, "O10": {"Vzz_1e21_V_per_m2": -2.75, "asymmetry": 0.99, "isotope": "17O", "quadrupole_coupling_size_MHz": 1.7, "highest_NQR_line_MHz": 0.45}, "O11": {"Vzz_1e21_V_per_m2": 2.34, "asymmetry": 0.79, "isotope": "17O", "quadrupole_coupling_size_MHz": 1.45, "highest_NQR_line_MHz": 0.397}, "O12": {"Vzz_1e21_V_per_m2": 4.47, "asymmetry": 0.54, "isotope": "17O", "quadrupole_coupling_size_MHz": 2.77, "highest_NQR_line_MHz": 0.791}}}, "ground_state": {"method": "r²SCAN", "program": "dft", "energy_above_hull_meV_per_atom": 110, "magnetic_order": "none"}, "notes_on_the_results": {"notes": ["We haven't compared a gradient at W, Po1 and Po2 with measurement, so the known error doesn't cover it.", "Where the asymmetry is near 1, Vzz's sign and axis say little.", "The remaining notes are on the crystal's structure and ground state.", "The crystal's relaxation moved far from the starting structure.", "Spin–orbit coupling narrows the gap in r²SCAN little, if at all. In our tests on such compounds of Pb, Bi or Po, that gap was typically 20 to 30% narrower than HSE06's, which may itself be too wide."]}, "run_times": {"this_property": ["r²SCAN single point with electric field gradients (20 atoms, 192 k-points): 54 s on 16 vCPUs (Intel Xeon)."]}}